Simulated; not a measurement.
{"formula": "TiSnF6", "space_group": "Fm-3m", "property": "spin–orbit splittings at the band edges", "method": {"name": "r²SCAN with spin–orbit coupling", "program": "dft", "known_error": "In our tests on 11 semiconductors with no atom heavier than tellurium, r²SCAN's split-off energies were typically 5% under the measured ones (in Carrier and Wei, arXiv:cond-mat/0403409), while its gaps are usually too narrow, and its spin splittings have had only one test against measurement (Sakano et al., arXiv:1205.3005)."}, "notes": ["The bands, and so the gap, were made self-consistent with spin–orbit coupling, with no atom moved.", "The crystal has an inversion, which with time reversal keeps every level twofold, so no band's spins are split.", "The remaining notes are on the crystal's structure and ground state.", "The gap of a halide in r²SCAN is typically 25 to 35% too narrow, by our tests."], "caution": "The crystal's structure or ground state is in some doubt; see the notes after the results.", "structure": {"cell": {"a": 8.523}, "sites": [["Ti", "4a", 0, 0, 0], ["Sn", "4b", 0.5, 0.5, 0.5], ["F", "24e", 0.22, 0, 0]], "relaxed_in": "r²SCAN", "starting_structure": "a calculated one, made by putting other elements into a structure from the Materials Project or the Crystallography Open Database and relaxing it with the learned potential PET-OMat"}, "values": {"r²SCAN_gap_without_the_coupling_eV": 2.79, "r²SCAN_gap_with_the_coupling_eV": 2.78, "valence_top_at": "L", "conduction_bottom_at": "L", "valence_spin_splitting_meV": 0, "valence_spin_splitting_coefficient_α_eV_Å": 0, "conduction_spin_splitting_meV": 0, "conduction_spin_splitting_coefficient_α_eV_Å": 0}, "ground_state": {"method": "r²SCAN", "program": "dft", "energy_above_hull_meV_per_atom": 49, "magnetic_order": "none"}, "notes_on_the_results": {"notes": ["Without the coupling, the conduction edge at L has three levels within 88 meV. With it, the second pair of levels there lies 87 meV higher than the first, and the third 109 meV higher. The closest fit to one threefold level has a split-off energy of 44 meV. That doesn't count as a value, since unrelated levels can fit so small an energy by chance.", "Without the coupling, the valence edge isn't a threefold level that lies clear of the other bands, so it gets no split-off energy.", "The remaining notes are on the crystal's structure and ground state.", "The crystal lies 49 meV per atom above another structure of this formula, one from our own calculations in space group P-1."]}, "run_times": {"this_property": ["r²SCAN+SOC single point with band energies (8 atoms, 4×4×4 k-mesh, with a search for the band edges over many further k-points): 6 s on 16 vCPUs (AMD EPYC)."]}}